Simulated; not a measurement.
{"material": "amorphous SiO₂/largely crystalline HfO₂ with an oxide layer of 75% Ba and 25% Ca", "family": "dipole layers between amorphous silica and largely crystalline hafnia", "design": {"dopant": "Ca", "codopant": "Ba", "share": 75}, "added_cations_1e14_per_cm2": {"Ba": 5.44, "Ca": 1.81}, "method": "Learned potentials made this structure. NEP89 quenched the two films, and PET-MAD relaxed them, and then, with every mass set to 25 u, melted the middle of the stack at 5000 K, held it at 3200 K for 4.5 ps, cooled it to 1400 K in 9 ps and then to 100 K, and relaxed it. r²SCAN at 500 eV (PAW, Γ point, dipole correction) then relaxed it for up to 12 steps, towards 0.12 eV/Å. Atoms tagged 0 stayed where the potentials put them, and those tagged 2 moved as one body. The undoped stacks' and crystalline oxides' values were calculated beforehand in the DFT code, with the same PAW files. A threshold shift is the vacuum step of a blank, which is the same stack with a layer of HfO₂, less this stack's.", "check_against_measurements": "This method missed its check: for six elements, differences between mean shifts were 0.32 V off, where 0.25 was allowed and predicting no change gives 0.44. That supports a large change's direction, and not its size. The other quantities are unchecked. No measured shift was compared for Ba. No measured shift was compared for Ca.", "limits": "There is no silicon channel, gate metal or fixed charge, and the layer was put at the interface by hand. The potentials have no explicit long-range electrostatics. PET-MAD's energies favour large dipoles more than r²SCAN's do, so it probably exaggerates differences between layers. The slab's free faces can set its gap. The melt's height is fixed by an assumed volume for each oxide, which the added thickness mostly repeats.", "note": "This is one small glass. Its step scatters from glass to glass by 0.6 to 1.2 V, depending on the layer, so only the mean of many is a prediction. A state's shares are as the DFT code divides it among the atoms, and another division would give other shares.", "zero_of_the_shifts": "The blank only adds HfO₂ to HfO₂, which should shift nothing, yet its vacuum step lies 0.26 ± 0.05 V from that of the stack with no layer, for an unknown cause. So the zero of these shifts is unsure by about that much, and those from the blank were mostly more negative than the measured ones.", "threshold_shift_of_all_cells_V": {"mean": -1.33, "standard_error": 0.085, "cells": 128, "mean_from_the_stack_with_no_layer": -1.065}, "r2SCAN": {"vacuum_step_hafnia_less_silica_eV": 0.809, "slab_gap_eV": 2.968, "highest_filled_state_shares": {"Si": 0.02, "O": 0.91, "Hf": 0.02, "Ca": 0.0, "Ba": 0.05}, "lowest_empty_state_shares": {"Si": 0.27, "O": 0.67, "Hf": 0.0, "Ca": 0.01, "Ba": 0.04}, "threshold_shift_V": -2.831, "largest_force_left_eV_per_angstrom": 0.675, "dopants": {"Ba": {"effective_coordination_number": 5.61, "oxygen_bond_angstrom": 2.689, "share_of_its_oxygens_on_Si": 0.73, "share_of_its_oxygens_on_Hf": 0.53}, "Ca": {"effective_coordination_number": 4.97, "oxygen_bond_angstrom": 2.325, "share_of_its_oxygens_on_Si": 0.55, "share_of_its_oxygens_on_Hf": 0.64}}, "Si_O_Si_bridges": 39, "oxygens_on_one_Si": 18, "O_O_bonds": 0}, "structure_from_the_learned_potentials": {"cell_angstrom": [10.5, 10.5, 30.0], "elements": "Si O Si O Si O Si Si O O O Si O Si O O O Si O O O O Si O Si O O O O Si O O O O O O Si Si Si Si Si O O O O O Si O O O O O O O O O Si O O O Si Si O O O Si O Si O O Si Si O O Hf Hf O O Hf O Hf O O O O Hf Hf O Hf O Hf O O Hf O O O O O Hf O Hf O O O O Hf O O O O Hf O O Hf O O Hf Hf O O Hf O Hf Hf O Hf O O O Hf O O O Hf O O O O O O Hf Hf O O O Ca O O Ba Ba O Ba Ba Ba Ca O O O Ba", "tags": "0101000011111101111111011001100100101110100001111000001000010100110100101212211221211221122211122111212111112212111122111222121212212212221212221111111111111111", "positions_angstrom": [[3.743, 9.258, 7.577], [3.844, 1.929, 11.152], [0.996, 9.025, 6.736], [7.397, 2.102, 15.322], [5.669, 6.847, 7.744], [3.729, 0.395, 7.791], [1.188, 6.043, 6.417], [9.689, 3.949, 6.185], [2.338, 2.346, 16.594], [10.259, 2.425, 16.112], [8.915, 1.608, 13.057], [0.021, 2.068, 9.746], [1.994, 6.912, 10.333], [1.93, 5.347, 10.77], [6.398, 7.084, 9.169], [9.948, 8.321, 12.42], [5.369, 5.414, 16.923], [8.326, 8.15, 12.644], [0.482, 4.898, 10.235], [10.402, 0.926, 10.93], [6.178, 2.68, 12.386], [1.711, 2.314, 9.503], [3.985, 4.706, 6.538], [0.867, 4.582, 17.188], [4.658, 2.116, 12.585], [5.349, 4.508, 5.612], [6.988, 3.467, 7.446], [9.391, 3.096, 10.177], [7.666, 9.64, 12.649], [10.188, 5.199, 8.851], [9.614, 4.097, 7.812], [1.942, 8.267, 13.347], [8.946, 6.193, 9.135], [3.477, 3.138, 6.776], [1.983, 5.018, 12.375], [4.702, 2.614, 8.858], [4.446, 6.719, 16.931], [0.889, 9.066, 12.491], [3.278, 2.793, 9.904], [4.295, 1.884, 7.474], [10.411, 1.331, 12.535], [2.595, 9.152, 6.428], [4.532, 5.652, 7.788], [8.241, 4.316, 5.48], [0.747, 9.041, 8.347], [3.126, 4.398, 10.152], [2.03, 3.633, 13.288], [1.346, 9.275, 10.904], [8.017, 7.084, 13.772], [8.18, 1.117, 6.442], [0.695, 7.567, 6.069], [9.844, 1.242, 8.451], [0.072, 10.287, 6.248], [0.232, 5.026, 5.599], [5.064, 0.717, 13.323], [2.716, 5.594, 6.013], [6.854, 4.629, 6.294], [5.634, 1.477, 6.661], [7.288, 1.22, 8.852], [0.645, 0.033, 13.188], [9.772, 1.103, 6.8], [1.157, 3.304, 16.22], [5.046, 8.304, 7.241], [3.22, 8.6, 8.971], [7.163, 5.09, 10.854], [7.59, 6.389, 10.09], [6.85, 6.189, 6.804], [1.773, 8.39, 9.636], [0.929, 5.877, 8.028], [10.278, 2.436, 6.001], [5.948, 9.705, 16.558], [7.044, 1.832, 7.356], [6.904, 3.294, 18.183], [3.112, 3.078, 22.508], [3.071, 2.95, 20.352], [1.863, 6.57, 24.094], [5.967, 4.824, 24.518], [9.304, 6.448, 18.816], [3.011, 10.233, 20.422], [0.717, 4.821, 24.52], [1.864, 3.072, 24.094], [6.608, 6.652, 18.946], [8.362, 3.072, 22.508], [4.24, 3.269, 18.815], [8.524, 4.797, 15.86], [9.775, 8.32, 22.99], [7.114, 3.072, 24.094], [3.372, 6.957, 15.799], [0.208, 4.864, 19.122], [0.719, 8.321, 24.514], [4.526, 8.324, 22.99], [5.641, 10.074, 22.704], [7.034, 8.585, 20.498], [8.432, 3.128, 16.754], [4.309, 1.361, 20.94], [0.719, 1.323, 24.517], [8.361, 6.575, 22.507], [9.488, 1.385, 20.949], [9.61, 9.97, 18.874], [7.121, 0.784, 13.875], [3.16, 4.826, 24.466], [8.053, 6.545, 20.429], [0.389, 6.569, 22.704], [4.303, 5.032, 20.72], [4.243, 8.185, 20.851], [5.474, 8.068, 16.777], [5.542, 8.424, 19.212], [9.509, 8.169, 20.858], [0.392, 3.073, 22.704], [3.11, 10.072, 22.506], [1.728, 8.786, 20.003], [9.776, 4.82, 22.991], [6.714, 9.809, 17.99], [6.932, 9.733, 15.247], [8.213, 2.953, 20.285], [7.124, 1.277, 19.986], [8.411, 1.326, 24.465], [1.862, 10.071, 24.091], [8.365, 10.236, 20.354], [4.207, 9.947, 18.909], [0.105, 8.251, 17.019], [9.776, 1.323, 22.99], [5.968, 1.322, 24.519], [7.112, 6.573, 24.093], [5.646, 4.729, 18.89], [3.161, 8.322, 24.464], [2.922, 6.533, 20.332], [3.16, 1.324, 24.459], [7.032, 4.66, 20.446], [8.408, 4.824, 24.462], [4.526, 4.824, 22.991], [9.442, 3.249, 18.682], [8.411, 8.323, 24.466], [8.36, 10.074, 22.508], [0.074, 8.162, 19.009], [5.64, 3.073, 22.705], [3.111, 6.573, 22.507], [5.969, 8.325, 24.517], [9.53, 4.86, 20.866], [0.387, 10.072, 22.704], [2.0, 1.349, 19.767], [4.528, 1.322, 22.988], [7.114, 10.073, 24.095], [5.64, 6.575, 22.703], [1.378, 6.539, 19.049], [4.034, 6.86, 18.557], [7.105, 3.004, 10.188], [7.9, 7.61, 11.121], [3.551, 3.049, 13.374], [7.961, 4.392, 13.381], [4.201, 8.872, 14.122], [4.694, 0.113, 16.289], [8.577, 9.781, 9.77], [8.061, 7.194, 16.52], [1.194, 0.371, 17.359], [5.386, 1.378, 18.39], [0.94, 2.594, 12.662], [1.459, 4.062, 14.732], [1.773, 4.504, 20.342], [0.978, 6.659, 15.31]]}, "structure_after_r2SCAN": {"cell_angstrom": [10.5, 10.5, 30.0], "elements": "Si O Si O Si O Si Si O O O Si O Si O O O Si O O O O Si O Si O O O O Si O O O O O O Si Si Si Si Si O O O O O Si O O O O O O O O O Si O O O Si Si O O O Si O Si O O Si Si O O Hf Hf O O Hf O Hf O O O O Hf Hf O Hf O Hf O O Hf O O O O O Hf O Hf O O O O Hf O O O O Hf O O Hf O O Hf Hf O O Hf O Hf Hf O Hf O O O Hf O O O Hf O O O O O O Hf Hf O O O Ca O O Ba Ba O Ba Ba Ba Ca O O O Ba", "tags": "0101000011111101111111011001100100101110100001111000001000010100110100101212211221211221122211122111212111112212111122111222121212212212221212221111111111111111", "positions_angstrom": [[3.743, 9.258, 7.577], [3.795, 1.929, 11.11], [0.996, 9.025, 6.736], [7.471, 2.316, 15.142], [5.669, 6.847, 7.744], [3.729, 0.395, 7.791], [1.188, 6.043, 6.417], [9.689, 3.949, 6.185], [2.538, 2.49, 16.444], [10.442, 2.603, 15.956], [8.982, 1.667, 12.915], [0.109, 2.087, 9.68], [2.127, 6.925, 10.294], [1.988, 5.376, 10.72], [6.398, 7.084, 9.169], [9.85, 8.262, 12.775], [5.579, 5.591, 16.532], [8.198, 8.252, 12.626], [0.511, 5.007, 10.243], [10.52, 0.983, 10.873], [6.197, 2.673, 12.346], [1.76, 2.342, 9.379], [3.985, 4.706, 6.538], [1.084, 4.759, 17.044], [4.677, 2.093, 12.492], [5.349, 4.508, 5.612], [6.988, 3.467, 7.446], [9.542, 3.172, 10.087], [7.706, 9.788, 12.422], [10.188, 5.199, 8.851], [9.614, 4.097, 7.812], [1.991, 8.308, 13.207], [8.946, 6.193, 9.135], [3.477, 3.138, 6.776], [2.107, 5.053, 12.31], [4.702, 2.614, 8.858], [4.578, 6.85, 16.632], [0.779, 9.031, 12.518], [3.302, 2.812, 9.852], [4.295, 1.884, 7.474], [10.491, 1.388, 12.471], [2.595, 9.152, 6.428], [4.532, 5.652, 7.788], [8.241, 4.316, 5.48], [0.747, 9.041, 8.347], [3.147, 4.412, 10.07], [2.142, 3.676, 13.213], [1.014, 9.11, 10.86], [7.489, 7.328, 13.675], [8.18, 1.117, 6.442], [0.695, 7.567, 6.069], [9.844, 1.242, 8.451], [0.072, 10.287, 6.248], [0.232, 5.026, 5.599], [5.085, 0.692, 13.17], [2.716, 5.594, 6.013], [6.854, 4.629, 6.294], [5.634, 1.477, 6.661], [7.288, 1.22, 8.852], [0.617, 0.037, 13.128], [9.772, 1.103, 6.8], [1.353, 3.45, 16.108], [5.046, 8.304, 7.241], [3.22, 8.6, 8.971], [7.118, 5.125, 10.876], [7.602, 6.4, 10.11], [6.85, 6.189, 6.804], [1.745, 8.369, 9.626], [0.929, 5.877, 8.028], [10.278, 2.436, 6.001], [6.098, 9.861, 16.316], [7.044, 1.832, 7.356], [7.046, 3.485, 17.842], [3.225, 3.232, 22.25], [3.277, 3.124, 20.089], [1.976, 6.724, 23.837], [6.079, 4.979, 24.261], [9.436, 6.604, 18.57], [3.131, 10.454, 20.136], [0.83, 4.975, 24.263], [1.977, 3.227, 23.837], [6.757, 6.838, 18.648], [8.474, 3.226, 22.251], [4.413, 3.489, 18.514], [8.607, 5.013, 15.597], [9.888, 8.475, 22.733], [7.226, 3.227, 23.837], [3.497, 6.967, 15.49], [0.354, 5.075, 18.942], [0.832, 8.475, 24.257], [4.639, 8.479, 22.732], [5.753, 10.228, 22.447], [7.092, 8.727, 20.277], [8.618, 3.345, 16.5], [4.457, 1.53, 20.672], [0.831, 1.477, 24.26], [8.473, 6.73, 22.25], [9.596, 1.522, 20.668], [9.558, 10.092, 18.544], [7.196, 0.97, 13.73], [3.272, 4.98, 24.209], [8.181, 6.717, 20.169], [0.502, 6.723, 22.447], [4.501, 5.136, 20.492], [4.256, 8.327, 20.551], [5.507, 8.258, 16.45], [5.63, 8.573, 18.969], [9.624, 8.352, 20.592], [0.504, 3.227, 22.446], [3.223, 10.226, 22.249], [1.744, 9.371, 19.35], [9.889, 4.975, 22.734], [6.844, 9.873, 17.752], [7.146, 9.898, 15.058], [8.37, 3.107, 20.042], [7.24, 1.474, 19.682], [8.523, 1.48, 24.208], [1.975, 10.225, 23.834], [8.421, 10.4, 20.089], [4.385, 10.142, 18.666], [0.233, 8.377, 16.754], [9.889, 1.478, 22.733], [6.081, 1.477, 24.262], [7.225, 6.728, 23.836], [5.831, 4.897, 18.598], [3.273, 8.477, 24.207], [3.117, 6.568, 20.13], [3.273, 1.479, 24.202], [7.185, 4.828, 20.142], [8.52, 4.978, 24.205], [4.639, 4.978, 22.734], [9.574, 3.481, 18.445], [8.524, 8.478, 24.209], [8.473, 10.229, 22.251], [0.168, 8.394, 18.744], [5.752, 3.228, 22.448], [3.224, 6.728, 22.25], [6.082, 8.48, 24.26], [9.663, 5.025, 20.63], [0.5, 10.226, 22.447], [2.171, 1.608, 19.488], [4.641, 1.477, 22.731], [7.227, 10.227, 23.838], [5.752, 6.729, 22.446], [1.478, 6.82, 19.06], [4.185, 6.909, 18.253], [7.34, 3.018, 10.342], [8.016, 7.634, 11.087], [3.686, 3.133, 13.301], [6.68, 4.815, 13.914], [4.361, 8.844, 13.864], [4.947, 0.378, 16.019], [8.609, 9.812, 9.778], [8.214, 7.453, 16.358], [1.287, 0.49, 17.099], [5.503, 1.582, 18.054], [1.092, 2.585, 12.628], [1.622, 4.183, 14.629], [1.959, 4.673, 20.093], [1.028, 6.709, 15.072]]}, "run_times": ["melt and quench of 2 cells with the learned potential PET-MAD, 64 runs (160 atoms): 2,040 to 4,809 s each on 4 vCPUs (AMD EPYC, Intel Xeon).", "r²SCAN relaxation, 128 runs (160 atoms): 93 to 1,182 s each on 16 vCPUs (AMD EPYC, Intel Xeon).", "HSE06 single point, 4 runs (160 atoms): 399 to 710 s each on 16 vCPUs (AMD EPYC, Intel Xeon)."]}